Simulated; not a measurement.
{"formula": "BaCaIn2Sn2", "space_group": "P-3m1", "property": "orbital make-up of the electronic states", "method": {"name": "r²SCAN, with Löwdin's projections of the states", "program": "our DFT code", "known_error": "In our tests on 61 crystals, our DFT code and VASP agreed within 0.05 eV on a centre and 1 point on a share nine times in ten, but another choice of orbitals often changes a share by 10 to 60% of itself, and typically moves a centre by 0.1 eV, or by 0.3 for an early metal's d and 0.7 for a metal's p."}, "notes": ["Our DFT code projects the states on free atoms' orbitals, made orthogonal by Löwdin's method, and our own script averages over energy, so counts and shares are approximate.", "A shell's centre is the mean energy of the middle 80% of its filled states, over all its element's atoms, and its marks are the means around their 10% and 90% points. Its count includes its share of the bonds, so a formally empty shell has one too.", "Energies are from the Fermi level, and states are counted down to −17 eV. A shell may have gaps between its marks, so its centre is a mean and needn't be a level. Weight in a distant band can pull a mark far out, and the centre too.", "Densities of states are of both spins, and are converged to about 5%, except beside narrow peaks and in dips. Those at the Fermi level are averaged over about 0.1 eV, so beside a steep edge they take in its tail.", "The rest of the states lies in shells that aren't named, such as most elements' outer s, or in no orbital, as between the atoms. Most metals' empty p shells aren't projected on, so their neighbours' counts and shares take in part of that weight.", "The empty d shells of Ba and Ca are projected on for the shares, and not for the counts.", "The d shells of Ba and Ca are wide enough to take in part of the neighbours' states, so their weight at the Fermi level can be too high.", "These states are calculated without spin–orbit coupling, which would split Ba 5p, In 5p and Sn 5p."], "values": {"filled_shells": {"Ba 5p": {"electrons_per_atom": 5.9, "centre_eV": -14.07, "lower_mark_eV": -14.2, "upper_mark_eV": -13.9}, "In 5s": {"electrons_per_atom": 1.3, "centre_eV": -5.74, "lower_mark_eV": -8.7, "upper_mark_eV": -2.3}, "In 5p": {"electrons_per_atom": 2.4, "centre_eV": -2.68, "lower_mark_eV": -8.1, "upper_mark_eV": -0.6}, "Sn 5s": {"electrons_per_atom": 1.4, "centre_eV": -7.56, "lower_mark_eV": -8.9, "upper_mark_eV": -3.6}, "Sn 5p": {"electrons_per_atom": 3.2, "centre_eV": -2.4, "lower_mark_eV": -5.7, "upper_mark_eV": -0.8}}, "states_at_the_fermi_level_per_eV_per_atom": 0.36, "mean_states_per_eV_per_atom_in_ranges_from_the_fermi_level": {"−1.5 to 0 eV": 0.49, "−0.3 to 0 eV": 0.32, "0 to 0.3 eV": 0.43, "0 to 1.5 eV": 0.39}, "shares_at_the_fermi_level_percent": {"Sn 5p": 27, "Ba 5d": 26, "In 5p": 23, "Ca 3d": 14, "In 5s": 4, "Sn 5s": 1, "the rest": 5}, "states_at_the_fermi_level_per_eV_per_atom_of_its_element": {"Ba 5d": 0.55, "Ca 3d": 0.31, "In 5s": 0.046, "In 5p": 0.24, "Sn 5s": 0.014, "Sn 5p": 0.29}}, "structure": {"cell": {"a": 4.769, "c": 9.879}, "sites": [["Ba", "1a", 0, 0, 0], ["Ca", "1b", 0, 0, 0.5], ["In", "2d", "1/3", "2/3", 0.2274], ["Sn", "2d", "1/3", "2/3", 0.6905]], "relaxed_in": "r²SCAN", "starting_structure": "a calculated one from the Alexandria database"}, "ground_state": {"method": "r²SCAN", "program": "our DFT code", "energy_above_hull_meV_per_atom": 66, "magnetic_order": "none"}, "notes_on_the_results": {"notes": ["Within 1.5 eV of the Fermi level the density of states, per eV and atom and averaged over about 0.1 eV, is highest (0.98) at −1.30 eV. It stays above half of that from −1.63 to −1.07 eV, which reaches beyond those 1.5 eV. Within 1.5 eV of the Fermi level it is lowest (0.27) at +1.00 eV."]}, "run_times": {"this_property": ["Our DFT code, r²SCAN single point with density of states, 2 runs (6 atoms, 324 k-points, 1,792-point k-mesh for the density of states): 15 to 17 s each on 16 vCPUs (AMD EPYC).", "Of these, the runs added for the analysis of the shells (methods run: r²SCAN) used 4.5 vCPU-minutes.", "Of these, the runs added for the analysis of the Fermi level (methods run: r²SCAN) used 4.0 vCPU-minutes.", "A calculation may also rest on runs that weren't added for it."]}}